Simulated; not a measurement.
{"formula": "Hf3Zr3Co4", "space_group": "Amm2", "property": "orbital make-up of the electronic states", "method": {"name": "r²SCAN, with Löwdin's projections of the states", "program": "our DFT code", "known_error": "In our tests on 61 crystals, our DFT code and VASP agreed within 0.05 eV on a centre and 1 point on a share nine times in ten, but another choice of orbitals often changes a share by 10 to 60% of itself, and typically moves a centre by 0.1 eV, or by 0.3 for an early metal's d and 0.7 for a metal's p."}, "notes": ["Our DFT code projects the states on free atoms' orbitals, made orthogonal by Löwdin's method, and our own script averages over energy, so counts and shares are approximate.", "A shell's centre is the mean energy of the middle 80% of its filled states, over all its element's atoms, and its marks are the means around their 10% and 90% points. Its count includes its share of the bonds, so a formally empty shell has one too.", "Energies are from the Fermi level, and states are counted down to −12 eV, or −17 for Hf 5d and Zr 4d. A shell may have gaps between its marks, so its centre is a mean and needn't be a level. Weight in a distant band can pull a mark far out, and the centre too.", "Densities of states are of both spins, and are converged to about 5%, except beside narrow peaks and in dips. Those at the Fermi level are averaged over about 0.1 eV, so beside a steep edge they take in its tail.", "The rest of the states lies in shells that aren't named, such as most elements' outer s, or in no orbital, as between the atoms. Most metals' empty p shells aren't projected on, so their neighbours' counts and shares take in part of that weight.", "These states are calculated without spin–orbit coupling, which would split Hf 5d.", "The remaining notes are on the crystal's structure and ground state.", "r²SCAN puts the magnetic metals Cr, Fe and Co too low in energy beside many of their compounds, so one that has been made can seem unstable, most of all where that element is among its competing phases.", "r²SCAN can give a metal moments that are too large, or that the real one lacks, and can choose the wrong order."], "caution": "The crystal's structure or ground state is in some doubt; see the notes after the results.", "structure": {"cell": {"a": 3.263, "b": 10.111, "c": 10.547}, "sites": [["Hf", "2a", 0, 0, 0], ["Hf", "4e", 0.5, 0.2333, 0.4492], ["Zr", "2a", 0, 0, 0.3205], ["Zr", "4d", 0, 0.1686, 0.7093], ["Co", "2b", 0.5, 0, 0.5456], ["Co", "2b", 0.5, 0, 0.8073], ["Co", "4e", 0.5, 0.1321, 0.1635]], "relaxed_in": "r²SCAN", "starting_structure": "a calculated one from the Alexandria database"}, "values": {"filled_shells": {"Hf 5d": {"electrons_per_atom": 3.1, "centre_eV": -1.92, "lower_mark_eV": -3.8, "upper_mark_eV": -0.3}, "Zr 4d": {"electrons_per_atom": 3.2, "centre_eV": -2.04, "lower_mark_eV": -3.8, "upper_mark_eV": -0.3}, "Co 3d": {"electrons_per_atom": 7.9, "centre_eV": -1.95, "lower_mark_eV": -3.2, "upper_mark_eV": -0.8}}, "states_at_the_fermi_level_per_eV_per_atom": 0.9, "mean_states_per_eV_per_atom_in_ranges_from_the_fermi_level": {"−1.5 to 0 eV": 1.3, "−0.3 to 0 eV": 1.08, "0 to 0.3 eV": 0.85, "0 to 1.5 eV": 0.92}, "shares_at_the_fermi_level_percent": {"Hf 5d": 31, "Zr 4d": 28, "Co 3d": 25, "the rest": 16}, "states_at_the_fermi_level_per_eV_per_atom_of_its_element": {"Hf 5d": 0.94, "Zr 4d": 0.83, "Co 3d": 0.58}}, "ground_state": {"method": "r²SCAN", "program": "our DFT code", "energy_above_hull_meV_per_atom": 168, "magnetic_order": "ferrimagnetic", "kind_of_order_is_decided_in_this_method": false}, "notes_on_the_results": {"notes": ["Within 1.5 eV of the Fermi level the density of states, per eV and atom and averaged over about 0.1 eV, is highest (1.93) at −1.40 eV. Within 1.5 eV of the Fermi level it is lowest (0.69) at +0.60 eV.", "The remaining notes are on the crystal's structure and ground state.", "The crystal's relaxation moved far from the starting structure."]}, "run_times": {"this_property": ["Our DFT code, r²SCAN single point with density of states (10 atoms, 275 k-points, 1,620-point k-mesh for the density of states, spin-polarised): 4.1 min on 16 vCPUs (Intel Xeon)."]}}